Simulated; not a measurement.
{"formula": "IrCuZn2", "space_group": "I4/mmm", "property": "electric field gradients and quadrupole couplings", "method": {"name": "r²SCAN", "program": "dft", "known_error": "These runs use's own PAW data, which differ from the ground state's."}, "notes": ["The gradients are for atoms at rest. Vzz is the tensor's principal value of largest size. A coupling is the size of eQVzz/h, for the isotope's tabulated quadrupole moment Q (Stone, IAEA, INDC(NDS)-0833, 2021).", "Spin–orbit coupling is left out, which can move the gradients at and beside Ir. In our tests it moved some heavy elements' by next to nothing, and Bi's in Bi₂Se₃ by over half."], "caution": "Some of these results are doubtful; see the notes after them.", "values": {"sites": {"Ir": {"Vzz_1e21_V_per_m2": 11.2, "asymmetry": 0.0, "Vzz_axis": "along c", "isotope": "191Ir", "quadrupole_coupling_size_MHz": 221, "highest_NQR_line_MHz": 111}, "Cu": {"Vzz_1e21_V_per_m2": 4.43, "asymmetry": 0.0, "isotope": "63Cu", "quadrupole_coupling_size_MHz": 23.6, "highest_NQR_line_MHz": 11.8}, "Zn": {"Vzz_1e21_V_per_m2": -2.09, "asymmetry": 0.0, "isotope": "67Zn", "quadrupole_coupling_size_MHz": 6.17, "highest_NQR_line_MHz": 1.85}}}, "structure": {"cell": {"a": 3.884, "c": 6.941}, "sites": [["Ir", "2a", 0, 0, 0], ["Cu", "2b", 0, 0, 0.5], ["Zn", "4d", 0, 0.5, 0.25]], "relaxed_in": "r²SCAN", "starting_structure": "a calculated one from the Alexandria database"}, "ground_state": {"method": "r²SCAN", "program": "dft", "energy_above_hull_meV_per_atom": 22, "magnetic_order": "none"}, "notes_on_the_results": {"notes": ["By Löwdin's projections in the DFT code, Ir's d orbitals hold 8.65 electrons, and dxy + dx²−y² − (dxz + dyz)/2 − dz² is +0.01, with z along the axis of Vzz. These counts move charge from anions to cations, so they compare only between sites with like neighbours, and to about 0.03 electron. A positive imbalance makes Vzz more positive, but uneven p orbitals, which aren't counted, often outweigh it.", "The gradient at Ir is less sure than the known error says.", "At Cu and Zn, a coarser mesh of k-points may change the gradient by up to a quarter, or by 0.04 × 10²¹ V/m² where it is small.", "The remaining notes are on the crystal's structure and ground state.", "The crystal lies 22 meV per atom above another structure of this formula, one from Alexandria in space group P4/mmm."]}, "run_times": {"this_property": ["r²SCAN single point with electric field gradients (4 atoms, 21,296 k-points): 82 s on 4 vCPUs (Intel Xeon).", "r²SCAN single point with electric field gradients on a coarser k-mesh as a check (4 atoms, 7,776 k-points): 31 s on 4 vCPUs (Intel Xeon).", "r²SCAN single point (4 atoms, 4,000 k-points): 10 s on 4 vCPUs (AMD EPYC).", "Together these used 8.2 vCPU-minutes."]}}